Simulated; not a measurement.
{"formula": "NaCuTe", "space_group": "P4/nmm", "property": "electric field gradients and quadrupole couplings", "method": {"name": "r²SCAN", "program": "dft", "known_error": "In our tests on 74 crystals, 83 quadrupole couplings of various elements lay typically 10% from the measured ones, and within 25% four times in five, though small ones can be far off."}, "notes": ["The gradients are for atoms at rest. Vzz is the tensor's principal value of largest size. A coupling is the size of eQVzz/h, for the isotope's tabulated quadrupole moment Q (Stone, IAEA, INDC(NDS)-0833, 2021).", "Spin–orbit coupling is left out, which can move the gradients at and beside Te. In our tests it moved some heavy elements' by next to nothing, and Bi's in Bi₂Se₃ by over half.", "The remaining notes are on the crystal's structure and ground state.", "A real form can lie above another if it is made at high pressure or temperature. DFT can also misrank two forms, as r²SCAN puts rutile above anatase, and hcp Co above bcc.", "r²SCAN puts Cu's and Ag's filled d levels too high, so such a compound's gap is typically 0.6 to 1.1 eV too narrow, and can close.", "With spin–orbit coupling a gap in r²SCAN is usually too narrow, so it needn't be nearer the real one than the gap without."], "caution": "The crystal's structure or ground state is in some doubt; see the notes after the results.", "structure": {"origin_choice": 2, "cell": {"a": 4.361, "c": 7.106}, "sites": [["Na", "2c", 0.25, 0.25, 0.3261], ["Cu", "2a", 0.75, 0.25, 0], ["Te", "2c", 0.25, 0.25, 0.7781]], "relaxed_in": "r²SCAN", "starting_structure": "a measured one from the Crystallography Open Database"}, "values": {"sites": {"Na": {"Vzz_1e21_V_per_m2": 0.055, "asymmetry": 0.0, "isotope": "23Na", "quadrupole_coupling_size_MHz": 0.139, "highest_NQR_line_MHz": 0.069}, "Cu": {"Vzz_1e21_V_per_m2": -0.4, "asymmetry": 0.0, "Vzz_axis": "along c", "isotope": "63Cu", "quadrupole_coupling_size_MHz": 2.15, "highest_NQR_line_MHz": 1.07}, "Te": {"Vzz_1e21_V_per_m2": 2.92, "asymmetry": 0.0}}}, "ground_state": {"method": "r²SCAN", "program": "dft", "energy_above_hull_meV_per_atom": 34, "magnetic_order": "none"}, "notes_on_the_results": {"notes": ["By Löwdin's projections, Cu's d orbitals hold 9.89 electrons, and dxy + dx²−y² − (dxz + dyz)/2 − dz² is 0.00, with z along the axis of Vzz. These counts move charge from anions to cations, so they compare only between sites with like neighbours, and to about 0.03 electron. A positive imbalance makes Vzz more positive, but uneven p orbitals, which aren't counted, often outweigh it.", "The remaining notes are on the crystal's structure and ground state.", "Another structure of this formula, one built by analogy with a form of KCuTe, in space group P6_3/mmc, lies 16 meV per atom below the crystal."]}, "run_times": {"this_property": ["r²SCAN single point with electric field gradients (6 atoms, 294 k-points): 7 s on 4 vCPUs (AMD EPYC).", "r²SCAN single point (6 atoms, 294 k-points): 8 s on 4 vCPUs (AMD EPYC).", "Together these used 60 vCPU-seconds."]}}